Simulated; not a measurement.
{"formula": "C10H11Cl4GaN2", "space_group": "Cmc2_1", "property": "effective masses", "method": {"name": "r²SCAN+rVV10 without spin–orbit coupling or phonons, as the bare bands' conductivity masses, averaged over each edge's carriers at 300 K", "program": "The DFT code and BoltzTraP2 26.3.1", "known_error": "We have no test on crystals of molecules or on bands as narrow as its electrons', whose masses depend strongly on the functional, and whose real carriers often hop as small polarons."}, "notes": ["A carrier's mass is the harmonic mean over directions.", "The distance to the next band is the least at one k-point, among the states within 0.1 eV of the edge.", "A density-of-states mass gives the effective density of states at 300 K, and can lie under the conductivity mass where a band isn't parabolic.", "Values are capped at 50 mₑ. A heavier mass is only rough, and the interpolation's noise can make it far too light.", "Coordinates of k are in the reciprocal axes of the conventional cell.", "The remaining notes are on the crystal's structure and ground state.", "In a crystal of molecules, the gap in r²SCAN+rVV10 was typically 35 to 45% narrower than by G₀W₀ in our tests."], "caution": "Some of these results are doubtful; see the notes after them.", "structure": {"cell": {"a": 8.959, "b": 11.793, "c": 13.327}, "sites": [["N", "4a", 0, 0.1468, 0], ["N", "4a", 0, 0.1491, 0.2023], ["H", "4a", 0, 0.122, 0.7114], ["H", "4a", 0, 0.1396, 0.488], ["H", "4a", 0, 0.1511, 0.1205], ["H", "8b", 0.2306, 0.1482, 0.205], ["H", "8b", 0.2301, 0.1468, 0.993], ["H", "8b", 0.2401, 0.1409, 0.3929], ["H", "8b", 0.24, 0.1284, 0.8073], ["Ga", "4a", 0, 0.4816, 0.0496], ["C", "4a", 0, 0.1296, 0.7924], ["C", "4a", 0, 0.1428, 0.4068], ["C", "8b", 0.1283, 0.1425, 0.9489], ["C", "8b", 0.1309, 0.1474, 0.2509], ["C", "8b", 0.134, 0.1441, 0.3544], ["C", "8b", 0.1334, 0.1337, 0.8452], ["Cl", "4a", 0, 0.3459, 0.611], ["Cl", "4a", 0, 0.49, 0.8859], ["Cl", "8b", 0.2018, 0.3955, 0.1014]], "relaxed_in": "r²SCAN+rVV10", "starting_structure": "a measured one from the Crystallography Open Database"}, "values": {"electron_mass_mₑ": 36, "electron_masses_by_direction_mₑ": {"along b": 27, "along a": 34, "along c": "over 50"}, "electron_density_of_states_mass_mₑ": 13, "effective_density_of_conduction_states_at_300_K_per_cm3": 1.2e+21, "conduction_bottom_at": "Γ", "distance_to_the_next_conduction_band_eV": 0.0, "hole_mass_mₑ": 2.7, "hole_masses_by_direction_mₑ": {"along a": 1.8, "along b": 2.0, "along c": 14}, "hole_density_of_states_mass_mₑ": 2.8, "effective_density_of_valence_states_at_300_K_per_cm3": 1.2e+20, "valence_top_at": "zone-boundary point k = (0, 1, 0)", "distance_to_the_next_valence_band_eV": 0.0}, "ground_state": {"method": "r²SCAN+rVV10", "program": "dft", "energy_above_hull_meV_per_atom": 172, "magnetic_order": "none"}, "notes_on_the_results": {"notes": ["Electrons, whose edge lies at Γ: 27.3 mₑ along b, 34.3 along a and 56 along c, with a harmonic mean of 35.8. Their density-of-states mass, with all bands and valleys, is 13.0 mₑ. At the edge's own wavevector, the next band lies 0.03 eV higher. Among the states within 0.1 eV of the edge, that vertical distance falls to zero.", "A check of the slopes at some points suggests that the interpolation makes the electrons about 9% too heavy."]}, "run_times": {"this_property": ["r²SCAN+rVV10 single point with band energies, 4 runs (56 atoms, 16 k-points): from 18 s (bands at 24 k-points) to 1.9 min (bands at 320 k-points) on 16 vCPUs (AMD EPYC), summing to 4.8 min.", "BoltzTraP2, band interpolation and Boltzmann transport (56 atoms, 6 bands, 61 irreducible k-points): 2 s on 4 vCPUs (AMD EPYC).", "Together these used 77 vCPU-minutes."]}}